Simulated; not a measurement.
{"title": "Selective deposition: a molecule's loss from a full layer of EtSH [ethanethiol] on bare TiN(100), by H₂ [hydrogen]", "notation": "A star marks what is bound to the surface. Where an atom or a bond is called the face's, it may be the layer's.", "scope": "Only a few sorts of loss were searched, and “the by-product” is whatever leaves the layer. The co-reactant has to react within the layer. Any that splits elsewhere on the metal and diffuses in is left out. No other isomer of what leaves was searched.", "series": [{"series": "Selective deposition: a molecule's loss from a layer of EtSH [ethanethiol] on each surface, by H₂ [hydrogen]", "what_changes": "the surface"}, {"series": "Selective deposition: a molecule's loss from a layer of each inhibitor on bare TiN(100), by H₂ [hydrogen]", "what_changes": "the inhibitor"}, {"series": "Selective deposition: a molecule's loss from a layer of EtSH [ethanethiol] on bare TiN(100), by each co-reactant", "what_changes": "the co-reactant"}], "method": {"slab": "The slab was cut from the bulk crystal, with 4 atomic layers. The lowest 2 are held at the bulk's places. Its pattern was then repeated in a wider cell. It carries a layer of C₂H₅S from EtSH, held by S–Ti bonds (EtSH → C₂H₅S* + ½ H₂), with 9 in the cell, or 5.0 per nm². Learned potentials proposed that packing, and it's full by our own criterion. For each sort of loss up to three molecules were tried, from the half that the potential finds better held (or the nearest pairs, for a disulfide), and the easiest is given. A weaker one may go sooner, and the last ones later. For this record DFT relaxed all but the 80 held atoms of the slab's 232 (Ti₈₀C₁₈H₄₅N₈₀S₉), in a periodic cell of 13.36 by 13.36 Å at 90° (1.78 nm²) that is 27.5 Å high.", "dft": "Plane-wave PAW DFT, with a cutoff of 510 eV (around which the plane waves fade out), a 2×2 mesh of k-points shifted from Γ by 0.5 and 0.5 of a step, Gaussian smearing of 0.2 eV and a dipole correction. Each gas is one molecule in a box, at the same cutoff. Structures were converged on r²SCAN+rVV10's own forces, to 0.03 eV/Å unless a doubt says otherwise, by our optimiser, in which a learned potential only chooses the next point. Each energy is then a single point with a search for lower electronic states, magnetic ones included. The values in optB88-vdW, rev-vdW-DF2 and RPBE are such single points on r²SCAN+rVV10's structures, and not those methods' own minima or saddles. RPBE has no dispersion term, so can put a state that dispersion binds, as it does a large adsorbed molecule, far too high.", "search_for_poses": "The bound state is the lowest unreacted one that the searches for reactions met, so only places near the reacting sites were tried.", "search_for_reactions": "The sorts of reaction were chosen by rule, from the molecule's groups and the face's sites. Each was searched with the potential PET-MAD (PET-MAD-S 1.6, learned from r²SCAN without spin), with D3(BJ) added, from many docked starts at a few sites of each kind, by climbing from half-made bonds and by driving them. DFT followed the likeliest paths of the likeliest sorts, going by their tops and by how firmly their products are held. A product is its own path's, where one was joined, and a lower one may lie at another site. No barrier was searched for between the gas, the bound state and a path's own start. A lower path, or another reaction altogether, may exist.", "warnings": "The optimiser's points go through the program's interface for dynamics, which can warn of a trajectory's energy whenever the search jumps to an unrelated structure. A real change of electronic state at a given structure shows against its single point, and is then listed as a doubt.", "states": "All of these are r²SCAN+rVV10's, unless a key names another method. An atom's number is its place in the cell, and a bonded neighbour is any atom within about 1.3 times the sum of the covalent radii, which at a saddle can be a mere contact. An imaginary wavenumber is from DFT's curvature along a direction that the optimiser's model gave, so its size is a lower limit. Where a molecule has no bound empty level, its LUMO is a state of its box. A d band's centre is taken from 10 eV below the Fermi level to 5 eV above. The dipole is the whole cell's, and is positive where its positive end is on top. Positions are those of the molecule and the atoms that hold it, with the vacuum along +z."}, "known_errors": ["This method's transition states missed our check against measurements: r²SCAN+rVV10 put 18 of 19, mostly of small molecules on silicon and metals, lower against the gas than experiments do, and was off by 0.38 eV on average (76% of their mean size, or 3.7 decades in a rate at 250 °C), and rev-vdW-DF2 by 0.30 eV (59%). A second check judged r²SCAN+rVV10's mean errors by pass marks that we fixed beforehand. Its measurements are mostly of small molecules, and its desorptions mostly of weakly bound ones, near 200 K. The 55 free-energy barriers to desorption from metals were 22% off, mostly too high, which passes, but is no better than guessing one value for all (rev-vdW-DF2 was 30% off, mostly too low, and misses). Without Au and Ag r²SCAN+rVV10's error is 32%, which would miss. The 31 on bare oxides and graphite were 18% off, which passes (rev-vdW-DF2 was 29% off, and misses). The 20 prefactors of desorption were 1.5 decades off, mostly too high, which only just passes, but is no better than guessing one value for all. The 16 free-energy barriers to a first reaction on metals were 26% off, mostly too low, which misses (rev-vdW-DF2 was 26% off, mostly too low, and misses). The 14 free-energy barriers to a layer's decomposition on metals were 51% off, mostly too high, which misses, and is no better than guessing one value for all (rev-vdW-DF2 was 50% off, and misses). The worst was four times too high, in a perfect layer that left its fragments no free site, and 3 more layers gave no value. The 10 chances that a precursor reacts at a collision were 4.2 decades off, too high in 8, which misses, and is no better than guessing one value for all (rev-vdW-DF2 was 4.0 decades off, too high in 8, and misses). About half of those references are our estimates from the dose that saturates a face, whereas the calculation is for its best site. The 12 chances that H₂ or CH₄ reacts at a collision with a metal were 1.6 decades off, too high in 12, which passes (rev-vdW-DF2 was 1.0 decades off, too high in 10, and passes). The 43 full layers' densities were 27% off, which misses. On metals the outcome was right for 42 of 43 molecules that react on heating, and 18 of 27 that leave whole, which misses. Another 5 of its slowest cases hadn't ended. No rate was checked for a precursor of Mo, Ru or Hf, on a native oxide, or for any precursor on a layer.", "Outside the rates, energies are electronic ones, extrapolated to no smearing, with no zero-point, thermal or entropy terms and no spin–orbit coupling. They hold for this slab and coverage, and the slab's size wasn't varied for this case.", "The layer is one small, perfect patch, and its neighbours' rearranging adds noise to every energy. A molecule beside a gap, a step or an earlier loss may go much sooner. One that has made further bonds to the face or to its neighbours, which this layer leaves out, may go much later.", "These are calculated steps on ideal slabs, and no forecast of whether or where a film grows, even where the methods agree. A rule that we built on such steps called 22 of 50 published cases of selective deposition rightly (44%), where always saying “no selectivity” gets 25."], "doubts": ["Some of these results are doubtful; see the notes after them."], "binding": {"value": {"quantity": "adsorption energy, which is negative where it binds. With its sign turned it's the barrier to desorption, if none lies in the way of adsorption", "eV": {"r²SCAN+rVV10": -0.1, "optB88-vdW": -0.03, "rev-vdW-DF2": -0.02, "RPBE": 0.39}, "agreement": "The slab's 3 methods with dispersion agree on the sign, and span 0.08 eV, about a value near zero. RPBE, without dispersion, has the opposite sign to r²SCAN+rVV10."}, "held_by": "no bond or hydrogen bond, going by distances", "shortest_distances_Å": {"its H to the face's Ti": 2.09}, "its_most_stretched_bond": "H–H, by 4%", "states": {"the surface alone": {"bonded_neighbours_Å": {"Ti130": "N110 2.01, N160 2.08, N153 2.11, N154 2.12, N148 2.13"}, "bader_charges_e": {"Ti130": 1.88}, "work_function_eV": 4.13, "d_band_centres_from_the_fermi_level_eV": {"Ti130": 0.57}, "dipole_e_Å": -1.6}, "the free molecule": {"bonded_neighbours_Å": {"H233": "H234 0.74", "H234": "H233 0.74"}, "bader_charges_e": {"H233": 0.0, "H234": 0.0}, "homo_lumo_gap_eV": {"r²SCAN+rVV10": 10.91}}, "the bound molecule": {"bonded_neighbours_Å": {"Ti130": "N110 2.04, N160 2.07, N153 2.11, N148 2.13, N154 2.13, H234 2.09", "H233": "H234 0.77", "H234": "H233 0.77, Ti130 2.09"}, "bader_charges_e": {"Ti130": 1.88, "H233": 0.04, "H234": -0.06, "sum over the atoms from the gas": -0.02}, "work_function_eV": 4.13, "dipole_e_Å": -1.61}}, "vibrations": {"method": "r²SCAN+rVV10, harmonic, with imaginary wavenumbers written as negative", "moving_atoms": "H2", "zero_point_energy_less_the_reactants_eV": 0.15, "wavenumbers_per_cm": [3954, 1043, 678, 448, 344, 316]}, "positions_Å": "N110 5.34 9.34 10.23; Ti130 5.32 9.34 12.27; N148 5.97 11.36 12.31; N153 4.67 7.33 12.35; N154 7.34 8.68 12.30; N160 3.35 9.98 12.27; H233 5.68 9.53 14.38; H234 4.99 9.19 14.33"}, "reactions": [{"sort": "the group's replacement by the co-reactant", "equation": "C₂H₅S* + H₂ → EtSH + H*", "outcome": "DFT joined no sound path from the reactants to the product. Nor did it find a saddle near the proposed top.", "doubts": ["Some of these results are doubtful; see the notes after them."], "values": [{"quantity": "barrier, from the bound molecule to the constrained top", "eV": {"r²SCAN+rVV10": 0.85, "optB88-vdW": 0.88, "rev-vdW-DF2": 0.87, "RPBE": 0.7}, "agreement": "The slab's 3 methods with dispersion span 0.03 eV, or 4% of r²SCAN+rVV10's value."}, {"quantity": "energy of the constrained top, from the reactants apart", "eV": {"r²SCAN+rVV10": 0.75, "optB88-vdW": 0.84, "rev-vdW-DF2": 0.86, "RPBE": 1.1}, "agreement": "The slab's 3 methods with dispersion agree on the sign, and span 0.11 eV, or 15% of r²SCAN+rVV10's value. RPBE, without dispersion, has the same sign as r²SCAN+rVV10."}, {"quantity": "reaction energy with the by-product in the gas, from the reactants apart", "eV": {"r²SCAN+rVV10": 1.62, "optB88-vdW": 1.71, "rev-vdW-DF2": 1.61, "RPBE": 0.59}, "agreement": "The slab's 3 methods with dispersion agree on the sign, and span 0.10 eV, or 6% of r²SCAN+rVV10's value. RPBE, without dispersion, has the same sign as r²SCAN+rVV10."}], "states": [{"state": "the constrained top", "lengths_Å": {"H234–S163": 1.35, "H233–H234": 2.06, "H233–Ti122": 1.74, "S163–Ti124": 3.39, "S163–Ti125": 2.68}, "bonded_neighbours_Å": {"Ti122": "H233 1.74, N151 2.11, N152 2.12, N143 2.12, N157 2.13, N102 2.19", "Ti124": "N104 1.99, N160 2.10, N159 2.10, N157 2.10, N156 2.11", "Ti125": "N105 2.06, N148 2.08, N160 2.11, N157 2.12, N143 2.13, S163 2.68", "S163": "H234 1.35, C162 1.83, Ti125 2.68", "H233": "Ti122 1.74", "H234": "S163 1.35"}, "bader_charges_e": {"Ti122": 1.91, "Ti124": 1.87, "Ti125": 1.9, "S163": -0.13, "H233": -0.49, "H234": 0.04}, "work_function_eV": 3.96, "dipole_e_Å": -1.44}, {"state": "the surface after the step", "is": "a minimum", "lengths_Å": {"H233–Ti125": 1.75}, "bonded_neighbours_Å": {"Ti124": "N104 1.99, N160 2.09, N159 2.10, N156 2.12, N157 2.12", "Ti125": "H233 1.75, N157 2.10, N148 2.10, N160 2.12, N143 2.12, N105 2.21", "H233": "Ti125 1.75"}, "bader_charges_e": {"Ti124": 1.86, "Ti125": 1.93, "H233": -0.5}, "work_function_eV": 4.22, "dipole_e_Å": -1.71}], "positions_Å": {"the constrained top": "N102 2.68 1.34 10.23; N104 1.33 -2.67 10.24; N105 4.01 -1.34 10.25; Ti122 2.67 1.33 12.42; Ti124 1.35 -2.68 12.23; Ti125 4.00 -1.35 12.31; N143 4.68 0.66 12.34; N148 5.98 -2.00 12.31; N151 0.67 1.99 12.29; N152 3.33 3.34 12.38; N156 -0.63 -1.95 12.29; N157 1.99 -0.68 12.30; N159 0.64 -4.65 12.36; N160 3.33 -3.35 12.30; C161 3.53 -2.86 17.38; C162 4.28 -2.55 16.10; S163 3.25 -1.70 14.86; H164 4.21 -3.35 18.08; H165 3.14 -1.96 17.85; H166 2.70 -3.54 17.18; H167 5.16 -1.94 16.29; H168 4.61 -3.47 15.61; H233 2.65 1.14 14.15; H234 3.25 -0.44 15.33", "the surface after the step": "N102 2.67 1.34 10.24; N104 1.33 -2.67 10.24; N105 4.01 -1.34 10.23; Ti122 2.68 1.34 12.25; Ti124 1.35 -2.68 12.23; Ti125 3.98 -1.34 12.44; N143 4.67 0.67 12.34; N148 5.98 -2.00 12.29; N151 0.67 1.99 12.31; N152 3.35 3.34 12.32; N156 -0.64 -1.95 12.28; N157 1.99 -0.66 12.34; N159 0.64 -4.65 12.36; N160 3.33 -3.35 12.36; H233 3.88 -1.31 14.18"}, "notes_on_the_results": {"doubts": ["Its top is no saddle, but a structure on the way that stands in for one, so it's rough."]}}], "rates": {"about": "Rates are by transition-state theory, from each named method's energies on r²SCAN+rVV10's structures, with a value for each temperature. The spread is the range of the methods' logarithms. rev-vdW-DF2 and optB88-vdW are close kin, so their agreement shows little. Gases are ideal, with their translation, rigid rotation, symmetry number and spin. Calculated vibrations are r²SCAN+rVV10's harmonic ones, of the whole molecule and of the surface's light atoms that it engages. A small imaginary one counts as real, and any under 50 cm⁻¹ is raised to that. Estimated vibrations come from a rule of ours, which turns a gas's rigid motions into soft vibrations and is fitted to calculated ones, so their prefactors are only typical ones. On 919 calculated states, most of them outside that fit, it misses the free energy's thermal part by 12% on average (about 13-fold in a rate at 280 °C), and by far more with bulky ligands, so it's shifted to match a like calculated state where there is one. Every site is taken to cover 0.2 nm², to match the calculated one, to ignore its neighbours and to trap each molecule that strikes it while it's empty. Desorption follows from that by detailed balance. “At once” marks a constant over kT/h, about 10¹³ s⁻¹, where this theory fails and no spread is given. A reaction's rate is how fast an unreacted site is converted for good, if that were its only reaction. A layer's group that leaves as a molecule counts as lost only once it's in the gas. The rate includes the wait for a molecule, so it can't exceed the collisions, and methods that all reach that limit may still differ on the barrier. Tunnelling, other conformers and a weakly bound molecule's free gliding are left out, so the spread isn't the whole error. These are single steps on an ideal face, and not rates of growth. An estimate of a top's vibrations is raised by 0.07 eV at 500 K, which is the median excess of the calculated ones in like losses.", "celsius": [150, 250, 350, 450], "gas_pressure_Pa": 10, "log10_collisions_with_a_site_per_second": [5.3, 5.2, 5.2, 5.1], "the_whole_molecule": {"vibrations": "calculated", "entropy_of_adsorption_J_per_mol_K_at_250_C_and_1_bar": -115, "desorption": {"log10_rate_constant_per_second": {"r²SCAN+rVV10": ["at once", "at once", "at once", "at once"], "rev-vdW-DF2": ["at once", "at once", "at once", "at once"], "optB88-vdW": ["at once", "at once", "at once", "at once"]}}, "log10_share_of_sites_taken_if_it_did_not_react": {"r²SCAN+rVV10": [-9.9, -9.9, -9.9, -9.9], "rev-vdW-DF2": [-10.9, -10.7, -10.6, -10.5], "optB88-vdW": [-10.7, -10.5, -10.5, -10.4], "spread": [1.0, 0.8, 0.7, 0.6]}}, "reactions": [{"equation": "C₂H₅S* + H₂ → EtSH + H*", "note": "A constrained structure stands in for its transition state, so its rate is rough.", "vibrations": "calculated and estimated", "over_its_transition_state_from_the_bound_molecule": {"log10_prefactor_per_second_at_250_C": 13.3, "arrhenius_activation_energy_eV_at_250_C": {"r²SCAN+rVV10": 0.85, "rev-vdW-DF2": 0.88, "optB88-vdW": 0.88}, "log10_rate_constant_per_second": {"r²SCAN+rVV10": [3.1, 5.1, 6.4, 7.3], "rev-vdW-DF2": [2.8, 4.8, 6.2, 7.2], "optB88-vdW": [2.8, 4.8, 6.1, 7.1], "spread": [0.3, 0.3, 0.3, 0.2]}}, "log10_chance_that_a_colliding_molecule_reacts_before_it_leaves": {"r²SCAN+rVV10": [-16.9, -13.3, -10.8, -9.1], "rev-vdW-DF2": [-16.8, -13.2, -10.8, -9.1], "optB88-vdW": [-18.0, -14.1, -11.6, -9.7], "spread": [1.2, 0.9, 0.8, 0.6]}, "log10_rate_per_site_per_second": {"r²SCAN+rVV10": [-11.7, -8.1, -5.6, -3.9], "rev-vdW-DF2": [-11.5, -8.0, -5.6, -4.0], "optB88-vdW": [-12.7, -8.9, -6.4, -4.6], "spread": [1.2, 0.9, 0.8, 0.7]}}]}, "notes_on_the_results": {"doubts": ["The layer is crowded, in that its weakest molecule gains 0.3 eV less than a lone one in r²SCAN+rVV10. Any one molecule's loss can relieve that, so a fast loss may only thin the layer."]}, "run_times": ["r²SCAN+rVV10 relaxation, with the learned potential PET-MAD choosing the steps, 5 runs (225 to 234 atoms): 262 to 1,292 s each on 16 vCPUs (AMD EPYC, Intel Xeon).", "r²SCAN+rVV10 single point, with a search for lower electronic states, 6 runs (225 to 234 atoms): 1,051 to 2,230 s each on 16 vCPUs (AMD EPYC, Intel Xeon).", "r²SCAN+rVV10 relaxation of a molecule in the DFT code, with the learned potential PET-MAD choosing the steps, 2 runs (2 to 9 atoms): 15 to 113 s each on 8 vCPUs (AMD EPYC, Intel Xeon).", "r²SCAN+rVV10 single point of a molecule in the DFT code, with a search for lower electronic states, 2 runs (2 to 9 atoms): 15 to 28 s each on 8 vCPUs (AMD EPYC).", "search for the step's paths with the learned potential PET-MAD and D3(BJ) (234 atoms): 7,957 s on 32 vCPUs (AMD EPYC).", "r²SCAN+rVV10 search for saddles and their ends in the DFT code, with the learned potential PET-MAD choosing the steps (234 atoms): 54,100 s on 16 vCPUs (Intel Xeon).", "search for the lowest product with the learned potential PET-MAD and D3(BJ) (234 atoms): 641 s on 32 vCPUs (AMD EPYC).", "r²SCAN+rVV10 search near a path's top in the DFT code, with the learned potential PET-MAD choosing the steps (234 atoms): 839 s on 16 vCPUs (Intel Xeon).", "rev-vdW-DF2 single point, with a search for lower electronic states, 4 runs (225 to 234 atoms): 390 to 493 s each on 16 vCPUs (AMD EPYC, Intel Xeon).", "optB88-vdW single point, with a search for lower electronic states, 4 runs (225 to 234 atoms): 444 to 739 s each on 16 vCPUs (AMD EPYC, Intel Xeon).", "RPBE single point, with a search for lower electronic states, 4 runs (225 to 234 atoms): 427 to 782 s each on 16 vCPUs (AMD EPYC, Intel Xeon).", "anneals by molecular dynamics, and relaxations with a learned potential, and not DFT (225 atoms): 48 s on one shared H100.", "rev-vdW-DF2 single point of a molecule in the DFT code, with a search for lower electronic states, 2 runs (2 to 9 atoms): 9 to 33 s each on 8 vCPUs (AMD EPYC, Intel Xeon).", "optB88-vdW single point of a molecule in the DFT code, with a search for lower electronic states, 2 runs (2 to 9 atoms): 10 to 35 s each on 8 vCPUs (AMD EPYC, Intel Xeon).", "RPBE single point of a molecule in the DFT code, with a search for lower electronic states, 2 runs (2 to 9 atoms): 5 to 21 s each on 8 vCPUs (AMD EPYC, Intel Xeon).", "r²SCAN+rVV10 force constants by finite differences in the DFT code, 3 runs (225 to 234 atoms): 689 to 5,690 s each on 16 vCPUs (Intel Xeon).", "r²SCAN+rVV10 force constants by finite differences in the DFT code, 2 runs (2 to 9 atoms): 29 to 160 s each on 8 vCPUs (AMD EPYC)."]}